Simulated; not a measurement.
{"formula": "MoB2", "space_group": "P6/mmm", "property": "electric field gradients and quadrupole couplings", "method": {"name": "r²SCAN", "program": "dft", "known_error": "In our tests on 74 crystals, 83 quadrupole couplings of various elements lay typically 10% from the measured ones, and within 25% four times in five, though small ones can be far off."}, "notes": ["The gradients are for atoms at rest. Vzz is the tensor's principal value of largest size. A coupling is the size of eQVzz/h, for the isotope's tabulated quadrupole moment Q (Stone, IAEA, INDC(NDS)-0833, 2021).", "The remaining notes are on the crystal's structure and ground state.", "A real form can lie above another if it is made at high pressure or temperature. DFT can also misrank two forms, as r²SCAN puts rutile above anatase, and hcp Co above bcc."], "caution": "Some of these results are doubtful; see the notes after them.", "values": {"sites": {"Mo": {"Vzz_1e21_V_per_m2": 2.88, "asymmetry": 0.0, "isotope": "95Mo", "quadrupole_coupling_size_MHz": 1.53, "highest_NQR_line_MHz": 0.459}, "B": {"Vzz_1e21_V_per_m2": 0.38, "asymmetry": 0.0, "Vzz_axis": "along c", "isotope": "11B", "quadrupole_coupling_size_MHz": 0.371, "highest_NQR_line_MHz": 0.185}}}, "structure": {"cell": {"a": 3.017, "c": 3.324}, "sites": [["Mo", "1a", 0, 0, 0], ["B", "2d", "1/3", "2/3", 0.5]], "relaxed_in": "r²SCAN", "starting_structure": "a calculated one from the Materials Project"}, "ground_state": {"method": "r²SCAN", "program": "dft", "energy_above_hull_meV_per_atom": 178, "magnetic_order": "none"}, "notes_on_the_results": {"notes": ["By Löwdin's projections, B's p orbital along the axis of Vzz holds 0.88 electrons, and the two across it 0.85 each on average. These counts move charge from anions to cations, so they compare only between sites with like neighbours, and to about 0.03 electron. So small an imbalance says little about the gradient.", "At Mo, a coarser mesh of k-points may change the gradient by up to a quarter, or by 0.04 × 10²¹ V/m² where it is small.", "The remaining notes are on the crystal's structure and ground state.", "The crystal lies 178 meV per atom above another structure of this formula, one from the Materials Project in space group R-3m."]}, "run_times": {"this_property": ["r²SCAN single point with electric field gradients (3 atoms, 46,546 k-points): 3 s on 16 vCPUs (AMD EPYC).", "r²SCAN single point with electric field gradients (3 atoms, 18,225 k-points): 10 s on 4 vCPUs (AMD EPYC).", "r²SCAN single point (3 atoms, 9,680 k-points): 8 s on 4 vCPUs (AMD EPYC).", "Together these used 2.0 vCPU-minutes."]}}